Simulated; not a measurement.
{"formula": "Sr2CrO4", "space_group": "Pna2_1", "property": "surface energy and band edges", "of": {"face": "(1 0 0)", "terminations": ["O, with Sr (out of SrO) at 0.26 Å and SrO at 1.30 Å beneath it as cut", "O (out of SrO), with Sr at 0.11 Å, SrO2 at 1.15 Å, Cr at 1.50 Å, O at 1.72 Å, O at 1.89 Å, Cr at 2.11 Å, SrO2 at 2.46 Å, O at 3.38 Å, Sr at 3.50 Å, SrO at 3.63 Å, SrO at 4.68 Å, O at 4.92 Å, Cr at 5.00 Å, O at 5.16 Å, O at 5.53 Å and CrO at 5.73 Å beneath it as cut"]}, "method": {"name": "r²SCAN+U (U = 1 eV on Cr) on a slab, with HSE06 for the band edges that are marked so", "program": "dft", "known_error": "Magnets with a gap are untested, and on ten faces of other crystals ionisation energies were on average 0.8 eV too low in r²SCAN and 0.4 eV off in HSE06, and up to 1.7 and 1.1 too low. No slab in those tests had a U."}, "notes": ["The slab was started in the crystal's magnetic order, and no other was tried at the face.", "The band edges are the crystal's own, and leave out the face's states in the gap, which either side may hold.", "The moments are sizes, for each element's outermost atoms, however deep those lie. Each is within a sphere whose radius is about 0.4 of its atom's shortest bond, so a change in that bond at the face changes the value by that alone.", "The cut isn't flat, but goes round some atoms.", "The cut breaks 24.1 Sr–O (2.46 to 2.92 Å) and 1.7 Cr–O (2.55 Å) bonds per nm², besides 1.7 Sr–O (3.53 Å) contacts, for the two new faces together.", "The slab's two sides differ, so its energy and stress are their means, and any pair of numbers is in the order of the terminations.", "The slab is bare and stoichiometric. A learned potential (PET-OMat) chose its cut and starting positions, from which r²SCAN+U relaxed it, with its middle held. A reconstruction may have been missed.", "The remaining notes are on the crystal's structure and ground state.", "In our tests on oxides, the gap in r²SCAN with a U missed measured ones by 0.5 eV on average, and was about as often too wide as too narrow.", "r²SCAN+U can choose the wrong magnetic order, or give one to a crystal that really has none."], "caution": "Some of these results are doubtful; see the notes after them.", "values": {"mean_surface_energy_J_per_m2": 0.92, "ionisation_energy_eV": [3.18, 3.0], "electron_affinity_eV": [1.2, 1.03], "ionisation_energy_hse06_eV": [4.27, 4.07], "electron_affinity_hse06_eV": [0.69, 0.49], "filled_surface_states_above_valence_top_eV": 0.21, "mean_tensile_surface_stress_averaged_over_directions_N_per_m": 0.3, "outer_atoms_move_out_from_slab_middle_A": [{"O": -0.06}, {"O": 0.0}], "moment_within_spheres_of_topmost_atoms_μB": [{"Cr": 1.45}, {"Cr": 1.45}], "their_moment_within_spheres_in_the_crystal_μB": [{"Cr": 1.49}, {"Cr": 1.52}]}, "structure": {"cell": {"a": 14.157, "b": 5.809, "c": 10.014}, "sites": [["Sr", "4a", 0.0477, 0.2282, 0], ["Sr", "4a", 0.1199, 0.1908, 0.3641], ["Sr", "4a", 0.1301, 0.7219, 0.7755], ["Sr", "4a", 0.2048, 0.6903, 0.1389], ["Cr", "4a", 0.0245, 0.2755, 0.65], ["Cr", "4a", 0.2286, 0.6954, 0.4917], ["O", "4a", 0.0129, 0.054, 0.7671], ["O", "4a", 0.0302, 0.475, 0.22], ["O", "4a", 0.0453, 0.7798, 0.0056], ["O", "4a", 0.1225, 0.8422, 0.5258], ["O", "4a", 0.1386, 0.3634, 0.5996], ["O", "4a", 0.1997, 0.14, 0.135], ["O", "4a", 0.2061, 0.445, 0.9295], ["O", "4a", 0.2558, -0.0007, 0.8579]], "relaxed_in": "r²SCAN+U (U = 1 eV on Cr)", "starting_structure": "a measured one from the Crystallography Open Database", "slab": {"atoms": 112, "thickness_A": 28.3, "surface_cell": {"a": 5.81, "b": 10.01, "gamma": 90.0}}}, "ground_state": {"method": "r²SCAN+U", "program": "dft", "energy_above_hull_meV_per_atom": 0, "magnetic_order": "antiferromagnetic", "kind_of_order_is_decided_in_this_method": false}, "notes_on_the_results": {"notes": ["In HSE06 the crystal and the slab may have their open shells in different states, so its band edges are less sure.", "In the slab's middle, the orbitals that have a U started from the crystal's own filling. Near its faces they went on from a thinner slab's, which had started from that too. The free atoms were slightly shaken. Some or all of the outer Cr ions ended in another filling than the crystal's. The outer ions' other fillings weren't searched, and one may lie lower.", "The remaining notes are on the crystal's structure and ground state.", "The magnetic order is undecided, since the lowest states are too close to rank with confidence."]}, "run_times": {"this_property": ["The learned potential PET-OMat, first guess at the structure, which DFT may not use (56 atoms): 22 s on 4 vCPUs (AMD EPYC).", "The learned potential PET-OMat, screening and relaxations of candidate slabs, 7 runs: from 9 s (at most 96 atoms) to 19 min (at most 200 atoms, 11 faces) on 16 vCPUs (AMD EPYC), summing to 29 min.", "r²SCAN+U relaxation in a fixed cell, 12 runs (spin-polarised): from 71 s (56 atoms, 16 k-points, 6 steps) to 13 min (168 atoms, 8 k-points, cell with vacuum, 7 steps) on 16 vCPUs, summing to 49 min.", "r²SCAN+U relaxation in a fixed cell (168 atoms, 21 k-points, spin-polarised, cell with vacuum, 6 steps): 43 min on 32 vCPUs (Intel Xeon).", "r²SCAN+U single point, 22 runs (spin-polarised): from 30 s (56 atoms, 6 k-points, cell with vacuum) to 17 min (56 atoms, 320 k-points) on 16 vCPUs, summing to 87 min.", "r²SCAN+U single point, 4 runs (spin-polarised, cell with vacuum): from 14 min (112 atoms, 60 k-points) to 30 min (168 atoms, 40 k-points) on 32 vCPUs, summing to 86 min.", "r²SCAN+U single point with band energies, 3 runs (spin-polarised): from 21 s (56 atoms, 8 k-points, bands at 1 k-point) to 8.9 min (112 atoms, 15 k-points, bands at 22 k-points, cell with vacuum) on 16 vCPUs (AMD EPYC), summing to 15 min.", "r²SCAN+U single point with band energies (168 atoms, 40 k-points, bands at 22 k-points, spin-polarised, cell with vacuum): 1.9 h on 32 vCPUs (Intel Xeon).", "HSE06 single point with band energies (56 atoms, 8 k-points, bands at 2 k-points, spin-polarised): 3.4 min on 32 vCPUs (Intel Xeon).", "HSE06 single point, 2 runs (56 atoms, 6 k-points, spin-polarised, cell with vacuum): 63 to 90 min each on 16 vCPUs (AMD EPYC).", "HSE06 single point (112 atoms, 8 k-points, spin-polarised, cell with vacuum): 8.5 h on 32 vCPUs (Intel Xeon).", "Together these used 492 vCPU-hours.", "These runs were for 5 cuts of its faces together."]}}